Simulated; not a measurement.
{"formula": "LaRhCu", "space_group": "Imma", "property": "orbital make-up of the electronic states", "method": {"name": "r²SCAN, with Löwdin's projections of the states", "program": "our DFT code", "known_error": "In our tests on 61 crystals, our DFT code and VASP agreed within 0.05 eV on a centre and 1 point on a share nine times in ten, but another choice of orbitals often changes a share by 10 to 60% of itself, and typically moves a centre by 0.1 eV, or by 0.3 for an early metal's d and 0.7 for a metal's p."}, "notes": ["Our DFT code projects the states on free atoms' orbitals, made orthogonal by Löwdin's method, and our own script averages over energy, so counts and shares are approximate.", "A shell's centre is the mean energy of the middle 80% of its filled states, over all its element's atoms, and its marks are the means around their 10% and 90% points. Its count includes its share of the bonds, so a formally empty shell has one too.", "Energies are from the Fermi level, and states are counted down to −12 eV, or −17 for La 5d. A shell may have gaps between its marks, so its centre is a mean and needn't be a level. Weight in a distant band can pull a mark far out, and the centre too.", "Densities of states are of both spins, and are converged to about 5%, except beside narrow peaks and in dips. Those at the Fermi level are averaged over about 0.1 eV, so beside a steep edge they take in its tail.", "The rest of the states lies in shells that aren't named, such as most elements' outer s, or in no orbital, as between the atoms. Most metals' empty p shells aren't projected on, so their neighbours' counts and shares take in part of that weight.", "The d shell of La is wide enough to take in part of the neighbours' states, so its weight in the filled states and at the Fermi level can be too high.", "The f shell of La is empty in the free atom, so its count is mixed in from other states, and its weight in the filled states and at the Fermi level depends much on the projection."], "structure": {"cell": {"a": 4.889, "b": 5.709, "c": 7.873}, "sites": [["La", "4e", 0, 0.25, 0.6194], ["Rh", "4a", 0, 0, 0], ["Cu", "4c", 0.25, 0.25, 0.25]], "relaxed_in": "r²SCAN", "starting_structure": "a calculated one from the Alexandria database"}, "values": {"filled_shells": {"La 5d": {"electrons_per_atom": 2.3, "centre_eV": -2.76, "lower_mark_eV": -4.8, "upper_mark_eV": -0.5}, "La 4f": {"electrons_per_atom": 0.2, "centre_eV": -2.15, "lower_mark_eV": -3.8, "upper_mark_eV": -0.5}, "Rh 4d": {"electrons_per_atom": 8.4, "centre_eV": -2.44, "lower_mark_eV": -4.0, "upper_mark_eV": -1.1}, "Cu 3d": {"electrons_per_atom": 9.7, "centre_eV": -3.09, "lower_mark_eV": -4.0, "upper_mark_eV": -1.9}}, "states_at_the_fermi_level_per_eV_per_atom": 0.4, "mean_states_per_eV_per_atom_in_ranges_from_the_fermi_level": {"−1.5 to 0 eV": 0.61, "−0.3 to 0 eV": 0.49, "0 to 0.3 eV": 0.35, "0 to 1.5 eV": 0.74}, "shares_at_the_fermi_level_percent": {"La 5d": 41, "Rh 4d": 18, "Cu 3d": 7, "La 4f": 5, "the rest": 28}, "states_at_the_fermi_level_per_eV_per_atom_of_its_element": {"La 5d": 0.49, "La 4f": 0.061, "Rh 4d": 0.22, "Cu 3d": 0.082}}, "ground_state": {"method": "r²SCAN", "program": "our DFT code", "energy_above_hull_meV_per_atom": 60, "magnetic_order": "none"}, "notes_on_the_results": {"notes": ["Within 1.5 eV of the Fermi level the density of states, per eV and atom and averaged over about 0.1 eV, is highest (1.03) at the lower end of that range. Within 1.5 eV of the Fermi level it is lowest (0.34) at +0.15 eV."]}, "run_times": {"this_property": ["Our DFT code, r²SCAN single point with density of states (6 atoms, 10×10×10 k-mesh, 18×18×18 k-mesh for the density of states): 31 s on 16 vCPUs (AMD EPYC)."]}}